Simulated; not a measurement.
{"formula": "CaScSi2", "space_group": "Amm2", "property": "orbital make-up of the electronic states", "method": {"name": "r²SCAN, with Löwdin's projections of the states", "program": "our DFT code", "known_error": "In our tests on 61 crystals, our DFT code and VASP agreed within 0.05 eV on a centre and 1 point on a share nine times in ten, but another choice of orbitals often changes a share by 10 to 60% of itself, and typically moves a centre by 0.1 eV, or by 0.3 for an early metal's d and 0.7 for a metal's p."}, "notes": ["Our DFT code projects the states on free atoms' orbitals, made orthogonal by Löwdin's method, and our own script averages over energy, so counts and shares are approximate.", "A shell's centre is the mean energy of the middle 80% of its filled states, over all its element's atoms, and its marks are the means around their 10% and 90% points. Its count includes its share of the bonds, so a formally empty shell has one too.", "Energies are from the Fermi level, and states are counted down to −17 eV. A shell may have gaps between its marks, so its centre is a mean and needn't be a level. Weight in a distant band can pull a mark far out, and the centre too.", "Densities of states are of both spins, and are converged to about 5%, except beside narrow peaks and in dips. Those at the Fermi level are averaged over about 0.1 eV, so beside a steep edge they take in its tail.", "The rest of the states lies in shells that aren't named, such as most elements' outer s, or in no orbital, as between the atoms. Most metals' empty p shells aren't projected on, so their neighbours' counts and shares take in part of that weight.", "The empty d shell of Ca is projected on for the shares, and not for the counts.", "The d shells of Ca and Sc are wide enough to take in part of the neighbours' states, so their weight in the filled states and at the Fermi level can be too high."], "structure": {"cell": {"a": 3.758, "b": 4.215, "c": 10.439}, "sites": [["Ca", "2a", 0, 0, 0], ["Sc", "2b", 0.5, 0, 0.2772], ["Si", "2a", 0, 0, 0.7228], ["Si", "2b", 0.5, 0, 0.5763]], "relaxed_in": "r²SCAN", "starting_structure": "a calculated one from the Open Quantum Materials Database"}, "values": {"filled_shells": {"Sc 3d": {"electrons_per_atom": 1.9, "centre_eV": -1.61, "lower_mark_eV": -5.4, "upper_mark_eV": -0.2}, "Si 3p": {"electrons_per_atom": 3.4, "centre_eV": -2.99, "lower_mark_eV": -6.6, "upper_mark_eV": -1.1}}, "states_at_the_fermi_level_per_eV_per_atom": 0.56, "mean_states_per_eV_per_atom_in_ranges_from_the_fermi_level": {"−1.5 to 0 eV": 0.38, "−0.3 to 0 eV": 0.6, "0 to 0.3 eV": 0.5, "0 to 1.5 eV": 0.54}, "shares_at_the_fermi_level_percent": {"Sc 3d": 49, "Ca 3d": 21, "Si 3p": 20, "the rest": 10}, "states_at_the_fermi_level_per_eV_per_atom_of_its_element": {"Ca 3d": 0.46, "Sc 3d": 1.09, "Si 3p": 0.23}}, "ground_state": {"method": "r²SCAN", "program": "our DFT code", "energy_above_hull_meV_per_atom": 107, "magnetic_order": "none"}, "notes_on_the_results": {"notes": ["Within 1.5 eV of the Fermi level the density of states, per eV and atom and averaged over about 0.1 eV, is highest (0.73) at +1.20 eV. Within 1.5 eV of the Fermi level it is lowest (0.21) at −0.90 eV."]}, "run_times": {"this_property": ["Our DFT code, r²SCAN single point with density of states, 2 runs (4 atoms, 810 k-points, 5,202-point k-mesh for the density of states): 11 to 32 s each on 16 vCPUs.", "Of these, the runs added for the analysis of the shells (methods run: r²SCAN) used 8.5 vCPU-minutes.", "Of these, the runs added for the analysis of the Fermi level (methods run: r²SCAN) used 2.9 vCPU-minutes.", "A calculation may also rest on runs that weren't added for it."]}}